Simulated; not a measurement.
{"formula": "LaPt2Si2", "space_group": "P4/nmm", "property": "electric field gradients and quadrupole couplings", "method": {"name": "r²SCAN", "program": "dft", "known_error": "In our tests on 74 crystals, 83 quadrupole couplings of various elements lay typically 10% from the measured ones, and within 25% four times in five, though small ones can be far off."}, "notes": ["The gradients are for atoms at rest. Vzz is the tensor's principal value of largest size. A coupling is the size of eQVzz/h, for the isotope's tabulated quadrupole moment Q (Stone, IAEA, INDC(NDS)-0833, 2021). A site's number counts its element's sites in the structure's order.", "Spin–orbit coupling is left out, which can move the gradients at and beside Pt. In our tests it moved some heavy elements' by next to nothing, and Bi's in Bi₂Se₃ by over half."], "caution": "Some of these results are doubtful; see the notes after them.", "structure": {"origin_choice": 2, "cell": {"a": 4.31, "c": 9.849}, "sites": [["La", "2c", 0.25, 0.25, 0.2565], ["Pt", "2a", 0.75, 0.25, 0], ["Pt", "2c", 0.25, 0.25, 0.6197], ["Si", "2b", 0.75, 0.25, 0.5], ["Si", "2c", 0.25, 0.25, 0.8718]], "relaxed_in": "r²SCAN", "starting_structure": "a calculated one from the Materials Project"}, "values": {"sites": {"La": {"Vzz_1e21_V_per_m2": 3.73, "asymmetry": 0.0, "Vzz_axis": "along c (towards a neighbouring Pt)", "isotope": "139La", "quadrupole_coupling_size_MHz": 18.6, "highest_NQR_line_MHz": 3.99}, "Pt1": {"Vzz_1e21_V_per_m2": null}, "Pt2": {"Vzz_1e21_V_per_m2": null}, "Si1": {"Vzz_1e21_V_per_m2": -2.97, "asymmetry": 0.0}, "Si2": {"Vzz_1e21_V_per_m2": -0.16, "asymmetry": 0.0}}}, "ground_state": {"method": "r²SCAN", "program": "dft", "energy_above_hull_meV_per_atom": 0, "magnetic_order": "none"}, "notes_on_the_results": {"notes": ["In 10²¹ V/m², Vzz comes out as −3.24 (asymmetry 0.00) at Pt1 and +1.94 (asymmetry 0.00) at Pt2. That isn't given as a value, since it's what is left of large parts that cancel, on which our codes have disagreed.", "At Si1 and Si2, a coarser mesh of k-points may change the gradient by up to a quarter, or by 0.04 × 10²¹ V/m² where it is small."]}, "run_times": {"this_property": ["r²SCAN single point with electric field gradients (10 atoms, 2,250 k-points): 10 s on 16 vCPUs (AMD EPYC).", "r²SCAN single point with electric field gradients (10 atoms, 1,024 k-points): 12 s on 4 vCPUs (AMD EPYC).", "Together these used 3.5 vCPU-minutes."]}}